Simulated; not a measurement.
{"formula": "Ba7InBi2O2", "space_group": "I4/mmm", "property": "relaxed structure and formation energy", "method": {"name": "r²SCAN+rVV10", "program": "dft"}, "notes": ["A learned potential took the relaxation's first steps, and DFT finished it. No distortion of lower symmetry was looked for, except any that an order of spins or orbitals brings, so the crystal may be unstable against one.", "The values with spin–orbit coupling rest on a further run, with no atom moved and the spins started along c. All the others leave it out.", "The hull is built from a list of measured and predicted phases of these elements, in the same method. Most of those were relaxed by a learned potential and then loosely by DFT, which in a few left the potential's cell as it was.", "Without spin–orbit coupling, which lowers free atoms of Tl, Pb, Bi and Po, the cohesive energy is too high.", "A label such as Ba1 counts that element's sites, in the structure's order.", "The formation energy is relative to bcc Ba, fcc In, rhombohedral Bi and O₂ molecules.", "Our list of phases has no other structure of this formula, so none was compared.", "r²SCAN+rVV10 can give a metal moments that are too large, or that the real one lacks, and can choose the wrong order."], "caution": "Some of these results are doubtful; see the notes after them.", "values": {"formation_energy_eV_per_atom": -1.595, "energy_above_hull_meV_per_atom": 13, "cohesive_energy_eV_per_atom": 4.01, "band_gap_eV": 0.0, "states_at_fermi_level_per_eV_per_atom": 0.12, "unenhanced_sommerfeld_coefficient_mJ_per_K2_per_mol_of_atoms": 0.29, "density_g_per_cm3": 5.98, "volume_Å3_per_atom": 35.33, "magnetic_order": "antiferromagnetic", "kind_of_order_is_decided_in_this_method": true, "net_moment_μB_per_formula_unit": 0.0, "formation_energy_with_spin_orbit_eV_per_atom": -1.588, "band_gap_with_spin_orbit_eV": 0.0, "states_at_fermi_level_with_spin_orbit_per_eV_per_atom": 0.16, "dimensions_of_bonding": 3, "is_polar": false, "nearest_neighbours_Å": {"Ba–O": 2.67, "Ba–Bi": 3.55, "Ba–In": 3.78}, "neighbours": {"Ba1": "2 O at 2.85 Å (180° apart) and 4 In at 3.78 Å", "Ba2": "1 O at 3.09 Å and 5 Bi (1 at 3.55 and 4 at 3.82 Å)", "Ba3": "2 O at 2.67 Å (180° apart), 2 Bi at 3.67 Å, 6 Ba (4 at 3.78 and 2 at 3.91 Å) and 2 In at 3.91 Å", "In": "12 Ba (4 at 3.78 and 8 at 3.91 Å) [cuboctahedron]", "Bi": "9 Ba (1 at 3.55, 4 at 3.67 and 4 at 3.82 Å)", "O": "6 Ba (4 at 2.67, 1 at 2.85 and 1 at 3.09 Å) [OBa₆ octahedron, uneven bonds]"}, "lowest_mixture_of_other_formulas": [{"formula": "Ba4Bi2O", "space_group": "I4mm", "share_of_atoms": 0.583, "formation_energy_eV_per_atom": -1.729, "structure_is_from": "the Materials Project"}, {"formula": "Ba3InO", "space_group": "Pm-3m", "share_of_atoms": 0.417, "formation_energy_eV_per_atom": -1.438, "structure_is_from": "OQMD"}], "energy_above_that_mixture_meV_per_atom": 13}, "structure": {"cell": {"a": 5.342, "c": 29.72}, "sites": [["Ba", "2a", 0, 0, 0], ["Ba", "4e", 0, 0, 0.1999], ["Ba", "8g", 0, 0.5, 0.0961], ["In", "2b", 0, 0, 0.5], ["Bi", "4e", 0, 0, 0.3192], ["O", "4e", 0, 0, 0.096]], "relaxed_in": "r²SCAN+rVV10", "before_relaxation": {"source": "a calculated one from the Alexandria database", "space_group": "I4/mmm", "cell": {"a": 5.439, "c": 29.995}, "sites": [["Ba", "2a", 0, 0, 0], ["Ba", "4e", 0, 0, 0.1996], ["Ba", "8g", 0, 0.5, 0.0962], ["In", "2b", 0, 0, 0.5], ["Bi", "4e", 0, 0, 0.3195], ["O", "4e", 0, 0, 0.0969]]}}, "notes_on_the_results": {"notes": ["The states at the Fermi level are averaged over about 0.1 eV. Its bands overlap so little that this average may be what gives it most of them, so they and the Sommerfeld coefficient are only rough.", "In its magnetic order, a distortion strains the crystal by up to 0.4% and shifts atoms by up to 0.04 Å, which is averaged out in the structure that is given.", "Any gap is under 0.05 eV, as the valence and conduction bands touch or nearly do. They are at most 0.02 eV apart.", "With spin–orbit coupling it has no gap, as the valence and conduction bands touch.", "Its bands, in r²SCAN+rVV10, touch or overlap only slightly, and that functional can close a real gap."], "on_the_method": {"known_error": "On compounds with a large volume per atom in our tests, it missed measured formation enthalpies by 0.06 eV per atom and volumes by 1.7% on average. Its competing phases and elements may have used any of our builds. Put on one zero, their energies agreed within 0.13 meV per atom in nine of ten, but about one magnetic run in fifty ended in another state."}}, "run_times": {"relaxation_and_ground_state": ["The learned potential PET-MAD, first guess at the structure, which DFT may not use (12 atoms): 20 s on 4 vCPUs (AMD EPYC).", "r²SCAN+rVV10 single point, 2 runs (12 atoms): 14 s (128 k-points, light settings) and 17 s (25 k-points, spin-polarised) on 4 vCPUs (AMD EPYC).", "r²SCAN+rVV10 single point, 8 runs (spin-polarised, light settings): from 8 s (12 atoms, 128 k-points) to 97 s (48 atoms, 72 k-points) on 16 vCPUs (AMD EPYC), summing to 5.0 min.", "r²SCAN+rVV10 relaxation, 9 runs (spin-polarised): from 17 s (12 atoms, 243 k-points, 2 steps) to 3.3 min (24 atoms, 288 k-points, 3 steps) on 16 vCPUs (AMD EPYC), summing to 13 min.", "r²SCAN+rVV10 single point with band energies, 2 runs (48 atoms, 144 k-points, spin-polarised): 2.9 min (bands at 12 k-points) and 4.8 min (bands at 50 k-points) on 16 vCPUs (AMD EPYC).", "r²SCAN+rVV10 single point with density of states (48 atoms, 10 k-points, 80-point k-mesh for the density of states, spin-polarised): 8.2 min on 16 vCPUs (AMD EPYC).", "r²SCAN+rVV10+SOC single point with density of states (48 atoms, 10 k-points, 80-point k-mesh for the density of states): 1.9 h on 16 vCPUs (AMD EPYC).", "r²SCAN+rVV10+SOC single point with band energies (48 atoms, 10 k-points, bands at 9 k-points): 4.6 min on 16 vCPUs (AMD EPYC).", "Together these used 41 vCPU-hours."]}}